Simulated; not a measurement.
{"formula": "Fe5Zn2B2", "space_group": "Cmce", "property": "magnetic ground state among collinear orders", "method": {"name": "r²SCAN", "program": "dft", "known_error": "On metals of V to Ni other than oxides and halides in our tests, it told rightly whether a magnet has a net moment or is an antiferromagnet in 82 of 96, made strong magnets' net moments 14% too large on average, and gave moments to 13 of 22 that have no magnetic order. Its competing phases and elements may have used any of our builds. Put on one zero, their energies agreed within 0.13 meV per atom in nine of ten, but about one magnetic run in fifty ended in another state."}, "notes": ["The moments are spins alone, and a site's is that within a sphere whose radius is about 0.4 of its atom's shortest bond.", "A label such as Fe1 counts that element's sites, in the structure's order.", "Moments that are too large can reverse the polarisation's sign, as they do in iron.", "r²SCAN puts the magnetic metals Cr, Fe and Co too low in energy beside many of their compounds, so one that has been made can seem unstable, most of all where that element is among its competing phases.", "In our tests r²SCAN made most magnetic metals' net moments too large, a few by over half. A weak moment can be several times too large, and even a large one may not be real."], "caution": "Some of these results are doubtful; see the notes after them.", "structure": {"cell": {"a": 12.922, "b": 5.535, "c": 5.404}, "sites": [["Fe", "4a", 0, 0, 0], ["Fe", "16g", 0.106, 0.1776, 0.3224], ["Zn", "8d", 0.2301, 0, 0], ["B", "8f", 0, 0.1162, 0.6147]], "relaxed_in": "r²SCAN", "starting_structure": "a calculated one from the Alexandria database"}, "values": {"magnetic_order": "ferromagnetic", "kind_of_order_is_decided_in_this_method": true, "net_moment_μB_per_formula_unit": 10.95, "magnetisation_T": 1.32, "site_moments_μB": {"Fe1": 2.49, "Fe2": 2.26, "Zn": -0.06, "B": -0.13}, "spin_polarisation_at_fermi_level_percent": -33, "list_of_orders": [{"order": "parallel spins", "energy_meV_per_magnetic_atom": 0}, {"order": "spins opposed in none of the Fe1–Fe2 pairs at 2.42 Å, none at 2.45 Å and all of the Fe2–Fe2 pairs at 3.80 Å", "energy_meV_per_magnetic_atom": 21}, {"order": "spins opposed in half of the Fe1–Fe2 pairs at 2.42 Å, half at 2.45 Å and all of the Fe2–Fe2 pairs at 3.80 Å", "energy_meV_per_magnetic_atom": 145}, {"order": "spins opposed in all of the Fe1–Fe2 pairs at 2.42 Å, none at 2.45 Å and none of the Fe2–Fe2 pairs at 3.80 Å", "energy_meV_per_magnetic_atom": 179}]}, "ground_state": {"method": "r²SCAN", "program": "dft", "energy_above_hull_meV_per_atom": 121}, "notes_on_the_results": {"notes": ["By their coarse meshes of k-points, the list's energies can be several meV off.", "The polarisation is averaged over about 0.1 eV, and is negative since it favours the minority spin.", "This is the lowest state found from 18 collinear starts. The list's distances and energies, per Fe, are from rougher runs with fewer k-points, on the structure relaxed from parallel spins. With the two compared states relaxed and with the full k-points, the best other state lies 17.5 meV per Fe higher. The list leaves out further states, from +148 up."]}}